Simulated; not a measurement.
{"property": "migration barrier of a dopant or an impurity", "host": "Cu", "host_structure": "fcc", "guest": "N", "defect": "interstitial N", "definition": "The highest point of the lowest path that was found on which the guest can travel without end in at least one direction, counted from the defect's lowest form (a form is a relaxed local minimum). As for diffusion in equilibrium, the path needn't pass through that form, though a guest that starts there has to get out of it first. The guest may take a host atom's site while that atom stays beside it (within 3.3 Å for the lowest form, unless the path has a lower one, and about 4.7 Å on the way). It leaves out the energy to form the defect, and any trapping at others.", "method": "Plane-wave PAW DFT in our DFT code, on the host's r²SCAN lattice, with the supercell fixed and all atoms free. Forms were relaxed from many starts and joined by climbing-image elastic bands, in r²SCAN at 420 eV, in 108 sites with 2×2×2 k-points. In all it took 8 relaxations and 8 bands in r²SCAN. r²SCAN's barrier is from single points on the deciding structures, at 520 eV with 4×4×4 k-points. It has no spin polarisation. There is no zero-point, thermal, spin–orbit or added dispersion term.", "known_errors": "r²SCAN missed 13 measured barriers of H, C, N and O in elemental metals by 0.18 eV on average (at worst 0.60 too high). No compound was checked. The search can miss a lower form or path. A second one, with other random starts and twice the effort, moved 3 of 97 barriers by over 0.1 eV. VASP, on the same structures, came within 0.02 eV of 18 r²SCAN barriers of closed-shell defects in hosts with a gap, on average, and 0.11 at worst.", "migration_barrier_eV": {"r2SCAN": 1.06}, "r2SCAN_barrier_is_for_travel": "in all three dimensions", "directions": {"about": "These are r²SCAN's as relaxed, and those by extent count from form A. Directions and planes are in the conventional cell, and stand for their equivalents, which together may span more dimensions than one path does. All but the lowest had a lighter search, and so are upper bounds.", "r2SCAN_barriers_by_extent_of_travel_eV": {"in all three dimensions": 1.03}}, "path": {"about": "Structures and energies here are r²SCAN's as relaxed, before the final single points, and energies count from form A. A letter stands for all of a form's copies by symmetry, and a hop may be taken either way. Up to five of the lowest forms are listed, with those on the path. Other atoms than those named may lie well off their sites.", "forms": {"A": {"r2SCAN_energy_eV": 0.0, "is": "N between the sites. Nearest to the guest are 6 Cu at 1.91 to 1.92 Å."}, "B": {"r2SCAN_energy_eV": 1.03, "is": "N between the sites. Nearest to the guest are 4 Cu at 1.81 to 1.82 Å."}}, "hops": [{"hop": 1, "between": ["A", "B"], "largest_moves": "N by 1.5 Å", "r2SCAN_energies_along_it_eV": [0.0, 0.36, 0.94, 1.03, 1.03], "is_the_highest": true}], "a_sequence_of_hops_that_repeats": [1, 1], "at_the_highest_saddle": "Nearest to the guest are 4 Cu at 1.80 to 1.84 Å."}, "r2SCAN_as_relaxed_by_sites_in_the_supercell_eV": {"108": 1.03}, "structures": {"about": "The cells are the host's r²SCAN ones. The atoms are those within 4.5 Å of the guest, in Å from it, as r²SCAN relaxed them. The saddle needn't lie beside the lowest form.", "space_group": "Fm-3m (225)", "conventional_cell_ang": [[3.577, 0.0, 0.0], [0.0, 3.577, 0.0], [0.0, 0.0, 3.577]], "supercell_ang": [[0.0, 0.0, 10.73], [10.73, 0.0, 0.0], [0.0, 10.73, 0.0]], "lowest_form": ["N 0.00 0.00 0.00", "Cu 0.00 1.91 0.00", "Cu 0.00 0.00 -1.91", "Cu 0.00 0.00 1.91", "Cu 1.91 0.00 0.00", "Cu -1.91 0.00 0.00", "Cu 0.00 -1.92 0.00", "Cu 1.81 1.81 -1.81", "Cu -1.81 1.81 -1.81", "Cu 1.81 1.81 1.81", "Cu -1.81 1.81 1.81", "Cu -1.81 -1.81 -1.81", "Cu 1.81 -1.81 -1.81", "Cu -1.81 -1.81 1.81", "Cu 1.81 -1.81 1.81", "Cu 0.00 3.60 -1.81", "Cu 3.60 1.81 0.00", "Cu 3.60 0.00 -1.81", "Cu 0.00 1.81 -3.60", "Cu 1.81 3.60 0.00", "Cu 0.00 3.60 1.81", "Cu -3.60 1.81 0.00", "Cu 1.81 0.00 -3.60", "Cu -1.81 3.60 0.00", "Cu 0.00 1.81 3.60", "Cu -3.60 0.00 -1.81", "Cu -1.81 0.00 -3.60", "Cu 1.81 0.00 3.60", "Cu 3.60 0.00 1.81", "Cu -1.81 0.00 3.60", "Cu 0.00 -1.81 -3.60", "Cu 3.60 -1.81 0.00", "Cu 1.81 -3.60 0.00", "Cu -3.60 0.00 1.81", "Cu 0.00 -1.81 3.60", "Cu 0.00 -3.60 -1.81", "Cu -1.81 -3.60 0.00", "Cu -3.60 -1.81 0.00", "Cu 0.00 -3.60 1.81"], "highest_saddle": ["N 0.00 0.00 0.00", "Cu -0.97 1.18 0.96", "Cu 1.18 -0.97 0.96", "Cu -0.97 -0.97 -1.18", "Cu 1.06 1.06 -1.07", "Cu -0.82 -0.82 2.63", "Cu -2.63 -0.82 0.82", "Cu -0.82 -2.63 0.82", "Cu 0.99 0.99 2.64", "Cu -2.64 0.99 -0.99", "Cu 0.99 -2.64 -0.99", "Cu 2.81 0.99 0.83", "Cu 0.99 2.81 0.83", "Cu -0.83 2.81 -0.99", "Cu 2.81 -0.83 -0.99", "Cu -0.83 0.99 -2.81", "Cu 0.99 -0.83 -2.81", "Cu -2.66 0.99 2.65", "Cu 0.99 -2.66 2.65", "Cu -2.66 -2.66 -0.99", "Cu -0.83 2.83 2.67", "Cu 2.83 -0.83 2.67", "Cu -2.67 2.83 0.83", "Cu 2.83 -2.67 0.83", "Cu -2.67 -0.83 -2.83", "Cu -0.83 -2.67 -2.83", "Cu 2.79 2.79 -0.98", "Cu 2.79 0.98 -2.79", "Cu 0.98 2.79 -2.79"]}, "warnings_in_any_run_including_those_set_aside": {"cutoff_below_recommended": "The cutoff of 420 eV is below the recommended 500 eV."}, "run_times": ["a stretch of the search, which is many r²SCAN relaxations and elastic bands, in our DFT code, 2 runs (109 atoms): 1,921 to 7,016 s each on 16 vCPUs (AMD EPYC).", "r²SCAN single point, at the higher cutoff and on the finer mesh, in our DFT code, 3 runs (109 atoms): 344 to 359 s each on 16 vCPUs (AMD EPYC)."]}